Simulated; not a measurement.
{"formula": "TiCoSb", "space_group": "F-43m", "property": "the elastic constants, and the bulk, shear and Young's moduli", "method": {"name": "small strains, starting from the crystal as relaxed in r²SCAN+D3", "program": "our DFT code", "run_in": "r²SCAN+D3", "as_run": ["Our DFT code strained the relaxed crystal, in r²SCAN+D3."], "in_general": "The cell is strained slightly along each independent direction, its atoms are relaxed, and the elastic constants are read from the stresses, in the ground state's own method and magnetic order. The moduli are Hill's means for a dense polycrystal at 0 K. They say how a perfect crystal gives at first, and nothing of when it yields or breaks. Our DFT code, VASP or ABINIT gives the forces and stresses, and our own scripts fit the constants to them. Outside our DFT code they also relax the atoms, and they correct VASP's stress for its cutoff."}, "notes": ["Our DFT code strained the relaxed crystal, in r²SCAN+D3."], "values": {"bulk_modulus_in_GPa": 161, "shear_modulus_in_GPa": 88, "Young's_modulus_in_GPa": 224}, "structure": {"cell": {"a": 5.821}, "sites": [["Ti", "4a", 0, 0, 0], ["Co", "4c", 0.25, 0.25, 0.25], ["Sb", "4b", 0.5, 0.5, 0.5]], "relaxed_in": "r²SCAN+D3", "starting_structure": "a calculated one from the Materials Project"}, "notes_on_the_results": {"notes": ["Elastic constants in GPa (atoms relaxed under strains of about 1%): C₁₁ = 301, C₁₂ = 90.3, C₄₄ = 78.6.", "A polycrystal, by Hill's mean: bulk modulus 161 GPa, shear modulus 88.4 GPa, Young's modulus 224 GPa, Poisson's ratio 0.27."]}, "run_times": {"this_calculation": ["Our DFT code, r²SCAN+D3 relaxation in a fixed cell for the elastic constants, 2 runs (3 atoms, 7×7×7 k-mesh, 3 steps): 7 to 8 s each on 4 vCPUs (Intel Xeon)."]}}